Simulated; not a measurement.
{"formula": "MgTe6O13", "space_group": "R-3", "property": "Bader charges", "method": {"name": "r²SCAN, with Bader's analysis of the density", "program": "our DFT code", "known_error": "In our tests on over 100 crystals, our DFT code's and VASP's mean charges of an element differed by 0.01 e in the median, and by about 0.3 e at most, in perchlorates, where our DFT code's match a calculation with all the electrons."}, "notes": ["Sites are numbered by element in the order of the structure's list, and are given only where an element's atoms differ by 0.05 e or more.", "A Bader charge is not an oxidation state: in a salt it's usually smaller, and in an alloy it also counts how the atoms share the space.", "Our own script averages the atoms' charges, and gives any maximum of the density on a bond between two like atoms of a non-metal or metalloid to those atoms.", "The values leave out spin–orbit coupling.", "The remaining notes are on the crystal's structure and ground state.", "The gap in r²SCAN is typically 20 to 30% too narrow, by our tests."], "structure": {"cell": {"a": 10.205, "c": 19.148}, "sites": [["Mg", "6c", 0, 0, 0.2434], ["Te", "18f", 0.0624, 0.2321, 0.9088], ["Te", "18f", 0.0832, 0.238, 0.4042], ["O", "6c", 0, 0, 0.412], ["O", "18f", 0.0021, 0.2524, 0.5528], ["O", "18f", 0.0516, 0.1921, 0.8136], ["O", "18f", 0.055, 0.183, 0.0693], ["O", "18f", 0.091, 0.8873, 0.307]], "relaxed_in": "r²SCAN", "starting_structure": "a measured one from the Crystallography Open Database"}, "values": {"mean_charges_e": {"Mg": 1.78, "Te": 2.43, "O": -1.26}, "charges_of_unlike_sites_e": {"O1": -1.22, "O2": -1.22, "O3": -1.29, "O4": -1.26, "O5": -1.28}, "mean_basin_volumes_Å3": {"Mg": 4.9, "Te": 16.6, "O": 14.1}}, "ground_state": {"method": "r²SCAN", "program": "our DFT code", "energy_above_hull_meV_per_atom": 1, "magnetic_order": "none"}, "run_times": {"this_property": ["Our DFT code, r²SCAN single point with Bader charges (40 atoms, 81 k-points): 16 s on 16 vCPUs (AMD EPYC)."]}}